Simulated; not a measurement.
{"formula": "Ba3NbAs3O", "space_group": "Pnma", "property": "infrared spectrum", "method": {"name": "r²SCAN+rVV10, from the harmonic vibrations at Γ and the Born charges, with the response to a field in r²SCAN", "program": "dft", "known_error": "In our tests of r²SCAN on 200 measured infrared and Raman lines of 41 crystals, half of the frequencies were within 1.6% and nine in ten within 7%, soft ones worst, but no intensity was compared with a measurement."}, "notes": ["By symmetry, the optical modes are 14Ag + 10B1g + 14B2g + 10B3g, seen in Raman spectra alone; 13B1u + 9B2u + 13B3u, seen in infrared spectra alone; and 10Au, seen in neither.", "Only a few kinds of bond are examined in naming a mode's motion, so it may also stretch others.", "The lines are at their harmonic, transverse frequencies. Stability away from Γ wasn't calculated. Intensities are areas, averaged over directions and for a mole of the formula as it's written. A relative one has the largest as 100, and is null where symmetry forbids the line. Brackets give the direction of the field that is absorbed. Only the main shares of the kinetic energy are given.", "The remaining notes are on the crystal's structure and ground state.", "The gap in r²SCAN+rVV10 is typically 20 to 30% too narrow, by our tests."], "caution": "Some of these results are doubtful; see the notes after them.", "values": {"infrared_active_lines": 35, "strongest_line_cm-1": 653, "its_intensity_km_per_mol": 764, "total_intensity_km_per_mol": 2702, "highest_polar_longitudinal_frequency_cm-1": 673, "lines": [{"frequency_cm-1": 17, "symmetry": "Au", "relative_intensity": null, "raman_active": false, "kinetic_energy": "Ba 51%, As 37%"}, {"frequency_cm-1": 23, "symmetry": "Ag", "relative_intensity": null, "raman_active": true, "kinetic_energy": "Ba 61%, As 36%"}, {"frequency_cm-1": 36, "symmetry": "B1u (∥ c)", "relative_intensity": 0, "raman_active": false, "kinetic_energy": "Ba 53%, As 32%"}, {"frequency_cm-1": 45, "symmetry": "B2u (∥ b)", "relative_intensity": 2, "raman_active": false, "kinetic_energy": "Ba 63%, As 35%"}, {"frequency_cm-1": 45, "symmetry": "B1g", "relative_intensity": null, "raman_active": true, "kinetic_energy": "Ba 57%, As 39%"}, {"frequency_cm-1": 46, "symmetry": "B3g", "relative_intensity": null, "raman_active": true, "kinetic_energy": "Ba 58%, As 37%"}, {"frequency_cm-1": 48, "symmetry": "Au", "relative_intensity": null, "raman_active": false, "kinetic_energy": "Ba 64%, As 34%"}, {"frequency_cm-1": 49, "symmetry": "Ag", "relative_intensity": null, "raman_active": true, "kinetic_energy": "Ba 53%, As 30%"}, {"frequency_cm-1": 50, "symmetry": "B2g", "relative_intensity": null, "raman_active": true, "kinetic_energy": "Ba 64%, As 20%"}, {"frequency_cm-1": 50, "symmetry": "B3u (∥ a)", "relative_intensity": 0, "raman_active": false, "kinetic_energy": "Ba 59%, As 38%"}, {"frequency_cm-1": 52, "symmetry": "B3g", "relative_intensity": null, "raman_active": true, "kinetic_energy": "Ba 80%, As 20%"}, {"frequency_cm-1": 57, "symmetry": "B1g", "relative_intensity": null, "raman_active": true, "kinetic_energy": "Ba 62%, As 31%"}, {"frequency_cm-1": 60, "symmetry": "B2g", "relative_intensity": null, "raman_active": true, "kinetic_energy": "Ba 50%, As 43%"}, {"frequency_cm-1": 61, "symmetry": "Au", "relative_intensity": null, "raman_active": false, "kinetic_energy": "Ba 67%, As 31%"}, {"frequency_cm-1": 65, "symmetry": "B2u (∥ b)", "relative_intensity": 0, "raman_active": false, "kinetic_energy": "Ba 83%, As 17%"}, {"frequency_cm-1": 65, "symmetry": "B2g", "relative_intensity": null, "raman_active": true, "kinetic_energy": "Ba 49%, As 32%, Nb 16%"}, {"frequency_cm-1": 67, "symmetry": "B1g", "relative_intensity": null, "raman_active": true, "kinetic_energy": "Ba 81%, As 19%"}, {"frequency_cm-1": 69, "symmetry": "B1u (∥ c)", "relative_intensity": 3, "raman_active": false, "kinetic_energy": "Ba 68%, As 31%"}, {"frequency_cm-1": 73, "symmetry": "B3g", "relative_intensity": null, "raman_active": true, "kinetic_energy": "Ba 61%, As 22%"}, {"frequency_cm-1": 76, "symmetry": "Ag", "relative_intensity": null, "raman_active": true, "kinetic_energy": "Ba 76%, As 21%"}, {"frequency_cm-1": 77, "symmetry": "Au", "relative_intensity": null, "raman_active": false, "kinetic_energy": "Ba 78%, As 21%"}, {"frequency_cm-1": 78, "symmetry": "B1u (∥ c)", "relative_intensity": 6, "raman_active": false, "kinetic_energy": "Ba 71%, As 21%"}, {"frequency_cm-1": 80, "symmetry": "B3u (∥ a)", "relative_intensity": 0, "raman_active": false, "kinetic_energy": "Ba 87%"}, {"frequency_cm-1": 82, "symmetry": "B2g", "relative_intensity": null, "raman_active": true, "kinetic_energy": "Ba 80%, As 15%"}, {"frequency_cm-1": 85, "symmetry": "B3g", "relative_intensity": null, "raman_active": true, "kinetic_energy": "Ba 78%, As 21%"}, {"frequency_cm-1": 87, "symmetry": "Ag", "relative_intensity": null, "raman_active": true, "kinetic_energy": "Ba 68%, Nb 15%"}, {"frequency_cm-1": 88, "symmetry": "B1g", "relative_intensity": null, "raman_active": true, "kinetic_energy": "Ba 86%"}, {"frequency_cm-1": 92, "symmetry": "B2u (∥ b)", "relative_intensity": 18, "raman_active": false, "kinetic_energy": "As 52%, Ba 45%"}, {"frequency_cm-1": 95, "symmetry": "Au", "relative_intensity": null, "raman_active": false, "kinetic_energy": "As 52%, Ba 46%"}, {"frequency_cm-1": 96, "symmetry": "B3u (∥ a)", "relative_intensity": 0, "raman_active": false, "kinetic_energy": "Ba 49%, As 41%"}, {"frequency_cm-1": 97, "symmetry": "B2g", "relative_intensity": null, "raman_active": true, "kinetic_energy": "Ba 75%, As 20%"}, {"frequency_cm-1": 98, "symmetry": "B2u (∥ b)", "relative_intensity": 5, "raman_active": false, "kinetic_energy": "Ba 61%, As 38%"}, {"frequency_cm-1": 100, "symmetry": "B3g", "relative_intensity": null, "raman_active": true, "kinetic_energy": "As 64%, Ba 35%"}, {"frequency_cm-1": 101, "symmetry": "B3u (∥ a)", "relative_intensity": 1, "raman_active": false, "kinetic_energy": "Ba 77%, As 16%"}, {"frequency_cm-1": 102, "symmetry": "Ag", "relative_intensity": null, "raman_active": true, "kinetic_energy": "Ba 49%, As 45%"}, {"frequency_cm-1": 103, "symmetry": "B1u (∥ c)", "relative_intensity": 14, "raman_active": false, "kinetic_energy": "As 56%, Ba 42%"}, {"frequency_cm-1": 104, "symmetry": "B3u (∥ a)", "relative_intensity": 2, "raman_active": false, "kinetic_energy": "Ba 57%, As 33%"}, {"frequency_cm-1": 104, "symmetry": "B1g", "relative_intensity": null, "raman_active": true, "kinetic_energy": "As 57%, Ba 41%"}, {"frequency_cm-1": 105, "symmetry": "Ag", "relative_intensity": null, "raman_active": true, "kinetic_energy": "Ba 76%, As 15%"}, {"frequency_cm-1": 106, "symmetry": "B1u (∥ c)", "relative_intensity": 3, "raman_active": false, "kinetic_energy": "Ba 75%, As 18%"}, {"frequency_cm-1": 111, "symmetry": "B1g", "relative_intensity": null, "raman_active": true, "kinetic_energy": "As 49%, Ba 35%, Nb 15%"}, {"frequency_cm-1": 111, "symmetry": "B2g", "relative_intensity": null, "raman_active": true, "kinetic_energy": "Ba 55%, As 41%"}, {"frequency_cm-1": 112, "symmetry": "B3g", "relative_intensity": null, "raman_active": true, "kinetic_energy": "As 47%, Ba 44%"}, {"frequency_cm-1": 115, "symmetry": "Ag", "relative_intensity": null, "raman_active": true, "kinetic_energy": "As 63%, Ba 27%"}, {"frequency_cm-1": 115, "symmetry": "B2u (∥ b)", "relative_intensity": 5, "raman_active": false, "kinetic_energy": "Ba 51%, As 47%"}, {"frequency_cm-1": 117, "symmetry": "B3u (∥ a)", "relative_intensity": 0, "raman_active": false, "kinetic_energy": "As 66%, Ba 26%"}, {"frequency_cm-1": 118, "symmetry": "B2g", "relative_intensity": null, "raman_active": true, "kinetic_energy": "As 68%, Ba 28%"}, {"frequency_cm-1": 118, "symmetry": "Au", "relative_intensity": null, "raman_active": false, "kinetic_energy": "Ba 54%, As 45%"}, {"frequency_cm-1": 119, "symmetry": "B1u (∥ c)", "relative_intensity": 2, "raman_active": false, "kinetic_energy": "As 68%, Ba 26%"}, {"frequency_cm-1": 121, "symmetry": "B1g", "relative_intensity": null, "raman_active": true, "kinetic_energy": "As 76%, Ba 15%"}, {"frequency_cm-1": 121, "symmetry": "B3g", "relative_intensity": null, "raman_active": true, "kinetic_energy": "As 75%, Ba 19%"}, {"frequency_cm-1": 122, "symmetry": "Ag", "relative_intensity": null, "raman_active": true, "kinetic_energy": "As 63%, Ba 24%"}, {"frequency_cm-1": 124, "symmetry": "B2u (∥ b)", "relative_intensity": 13, "raman_active": false, "kinetic_energy": "As 52%, Ba 30%, Nb 17%"}, {"frequency_cm-1": 124, "symmetry": "B3u (∥ a)", "relative_intensity": 32, "raman_active": false, "kinetic_energy": "As 57%, Ba 37%"}, {"frequency_cm-1": 124, "symmetry": "B1u (∥ c)", "relative_intensity": 5, "raman_active": false, "kinetic_energy": "As 50%, Ba 42%"}, {"frequency_cm-1": 124, "symmetry": "B2g", "relative_intensity": null, "raman_active": true, "kinetic_energy": "As 63%, Ba 33%"}, {"frequency_cm-1": 125, "symmetry": "Au", "relative_intensity": null, "raman_active": false, "kinetic_energy": "As 57%, Ba 25%, Nb 17%"}, {"frequency_cm-1": 127, "symmetry": "Ag", "relative_intensity": null, "raman_active": true, "kinetic_energy": "As 59%, Ba 40%"}, {"frequency_cm-1": 134, "symmetry": "B1u (∥ c)", "relative_intensity": 5, "raman_active": false, "kinetic_energy": "Ba 54%, As 38%"}, {"frequency_cm-1": 134, "symmetry": "B3u (∥ a)", "relative_intensity": 2, "raman_active": false, "kinetic_energy": "As 54%, Ba 31%"}, {"frequency_cm-1": 137, "symmetry": "Au", "relative_intensity": null, "raman_active": false, "kinetic_energy": "As 86%"}, {"frequency_cm-1": 139, "symmetry": "B2g", "relative_intensity": null, "raman_active": true, "kinetic_energy": "Ba 48%, As 41%"}, {"frequency_cm-1": 139, "symmetry": "B1g", "relative_intensity": null, "raman_active": true, "kinetic_energy": "As 77%, Ba 20%"}, {"frequency_cm-1": 141, "symmetry": "B2u (∥ b)", "relative_intensity": 5, "raman_active": false, "kinetic_energy": "As 89%"}, {"frequency_cm-1": 141, "symmetry": "B3g", "relative_intensity": null, "raman_active": true, "kinetic_energy": "As 75%, Ba 22%"}, {"frequency_cm-1": 157, "symmetry": "B1u (∥ c)", "relative_intensity": 0, "raman_active": false, "kinetic_energy": "Nb 46%, As 35%"}, {"frequency_cm-1": 157, "symmetry": "B3u (∥ a)", "relative_intensity": 8, "raman_active": false, "kinetic_energy": "Nb 41%, As 33%, Ba 18%"}, {"frequency_cm-1": 160, "symmetry": "B2g", "relative_intensity": null, "raman_active": true, "kinetic_energy": "Nb 41%, As 37%"}, {"frequency_cm-1": 160, "symmetry": "Ag", "relative_intensity": null, "raman_active": true, "kinetic_energy": "Nb 37%, As 33%, Ba 23%"}, {"frequency_cm-1": 259, "symmetry": "Ag", "relative_intensity": null, "raman_active": true, "kinetic_energy": "As 71%, Nb 25%", "motion": "stretches Nb–As"}, {"frequency_cm-1": 261, "symmetry": "B3u (∥ a)", "relative_intensity": 0, "raman_active": false, "kinetic_energy": "As 72%, Nb 23%", "motion": "stretches Nb–As"}, {"frequency_cm-1": 261, "symmetry": "B2g", "relative_intensity": null, "raman_active": true, "kinetic_energy": "As 71%, Nb 24%", "motion": "stretches Nb–As"}, {"frequency_cm-1": 261, "symmetry": "B1u (∥ c)", "relative_intensity": 0, "raman_active": false, "kinetic_energy": "As 65%, Nb 22%", "motion": "stretches Nb–As"}, {"frequency_cm-1": 265, "symmetry": "B3u (∥ a)", "relative_intensity": 0, "raman_active": false, "kinetic_energy": "O 50%, As 33%, Nb 16%", "motion": "stretches Nb–As"}, {"frequency_cm-1": 269, "symmetry": "B1u (∥ c)", "relative_intensity": 6, "raman_active": false, "kinetic_energy": "As 44%, O 32%, Nb 24%", "motion": "stretches Nb–As"}, {"frequency_cm-1": 271, "symmetry": "Ag", "relative_intensity": null, "raman_active": true, "kinetic_energy": "O 43%, As 35%, Nb 21%", "motion": "stretches Nb–As"}, {"frequency_cm-1": 278, "symmetry": "B1g", "relative_intensity": null, "raman_active": true, "kinetic_energy": "O 40%, As 30%, Nb 29%", "motion": "stretches Nb–As"}, {"frequency_cm-1": 279, "symmetry": "B2g", "relative_intensity": null, "raman_active": true, "kinetic_energy": "As 41%, O 31%, Nb 26%", "motion": "stretches Nb–As"}, {"frequency_cm-1": 279, "symmetry": "B3g", "relative_intensity": null, "raman_active": true, "kinetic_energy": "Nb 36%, As 31%, O 31%", "motion": "shifts NbO groups"}, {"frequency_cm-1": 281, "symmetry": "B2u (∥ b)", "relative_intensity": 10, "raman_active": false, "kinetic_energy": "Nb 34%, O 34%, As 31%", "motion": "shifts NbO groups"}, {"frequency_cm-1": 283, "symmetry": "Au", "relative_intensity": null, "raman_active": false, "kinetic_energy": "Nb 40%, As 34%, O 25%", "motion": "shifts NbO groups"}, {"frequency_cm-1": 315, "symmetry": "B2g", "relative_intensity": null, "raman_active": true, "kinetic_energy": "O 62%, Nb 31%", "motion": "turns NbO groups"}, {"frequency_cm-1": 321, "symmetry": "B1u (∥ c)", "relative_intensity": 42, "raman_active": false, "kinetic_energy": "O 56%, Nb 34%", "motion": "turns NbO groups"}, {"frequency_cm-1": 324, "symmetry": "Ag", "relative_intensity": null, "raman_active": true, "kinetic_energy": "O 51%, Nb 35%", "motion": "turns NbO groups"}, {"frequency_cm-1": 336, "symmetry": "Au", "relative_intensity": null, "raman_active": false, "kinetic_energy": "O 71%, Nb 24%", "motion": "turns NbO groups"}, {"frequency_cm-1": 338, "symmetry": "B3u (∥ a)", "relative_intensity": 0, "raman_active": false, "kinetic_energy": "O 44%, Nb 36%, As 20%", "motion": "turns NbO groups"}, {"frequency_cm-1": 343, "symmetry": "B3g", "relative_intensity": null, "raman_active": true, "kinetic_energy": "O 64%, Nb 28%", "motion": "turns NbO groups"}, {"frequency_cm-1": 343, "symmetry": "B2u (∥ b)", "relative_intensity": 61, "raman_active": false, "kinetic_energy": "O 62%, Nb 29%", "motion": "turns NbO groups"}, {"frequency_cm-1": 354, "symmetry": "B1g", "relative_intensity": null, "raman_active": true, "kinetic_energy": "O 56%, Nb 32%", "motion": "turns NbO groups"}, {"frequency_cm-1": 651, "symmetry": "Ag", "relative_intensity": null, "raman_active": true, "kinetic_energy": "O 85%", "motion": "stretches Nb–O"}, {"frequency_cm-1": 652, "symmetry": "B2g", "relative_intensity": null, "raman_active": true, "kinetic_energy": "O 86%", "motion": "stretches Nb–O"}, {"frequency_cm-1": 653, "symmetry": "B3u (∥ a)", "relative_intensity": 100, "raman_active": false, "kinetic_energy": "O 86%", "motion": "stretches Nb–O"}, {"frequency_cm-1": 658, "symmetry": "B1u (∥ c)", "relative_intensity": 0, "raman_active": false, "kinetic_energy": "O 86%", "motion": "stretches Nb–O"}]}, "structure": {"cell": {"a": 6.746, "b": 11.124, "c": 13.497}, "sites": [["Ba", "4c", 0.2232, 0.25, 0.1265], ["Ba", "8d", 0.2438, 0.5461, 0.3683], ["Nb", "4c", 0.1607, 0.25, 0.5454], ["As", "4c", 0.2241, 0.25, 0.3659], ["As", "8d", 0.2361, 0.5553, 0.117], ["O", "4c", 0.3838, 0.25, 0.9463]], "relaxed_in": "r²SCAN+rVV10", "starting_structure": "a calculated one from the Materials Project"}, "ground_state": {"method": "r²SCAN+rVV10", "program": "dft", "energy_above_hull_meV_per_atom": 0, "magnetic_order": "none"}, "notes_on_the_results": {"notes": ["The Born charges, as means over directions and each element's atoms, are 2.64 for Ba, 2.28 for Nb, −2.67 for As and −2.18 for O. A line's dipole needn't follow from the mean Born charges, since their principal values run from 1.87 to 3.43 for Ba, from 1.42 to 3.24 for Nb, from −4.39 to −1.73 for As and from −3.62 to −1.27 for O.", "The lowest vibration at Γ, at 17 cm⁻¹, is too near zero to tell whether the crystal would distort."]}, "run_times": {"this_property": ["r²SCAN+rVV10 finite-difference Γ-point phonons with their ground state (32 atoms, 24 k-points): 9.3 min on 16 vCPUs (AMD EPYC).", "r²SCAN DFPT permittivity and Born charges with their ground state (32 atoms, 24 k-points, further k-points of its own for the field's response): 79 s on 16 vCPUs (AMD EPYC).", "Together these used 2.8 vCPU-hours."]}}